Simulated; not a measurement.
{"material": "V₃B₂ on Si(001)", "family": "metallic compounds on silicon and germanium", "design": {"semiconductor": "Si", "face": "(001)", "contact": "V3B2"}, "name": "V₃B₂ on Si(001)", "semiconductor": "Si", "semiconductor_face": "(001)", "contact": "V3B2", "contact_structure": "relaxed from COD 1510850", "contact_space_group": "P4/mbm", "spin": "none, so any magnetic order is left out", "terminating_element": null, "segregated_element": null, "method": "Periodic cells of alternating semiconductor and contact, each with two interfaces and its own orientation of the contact, which takes the strain. The learned potential PET-MAD chose each cell's endings and arrangement. Our DFT code then relaxed all but the semiconductor's middle in r²SCAN (PAW, 480 eV). A barrier joins r²SCAN's Fermi level to the bulk's HSE06 band edges through the electrostatic potential in that middle, with spin–orbit coupling in the valence edge. It and the interface energy are means of the cell's two interfaces. The interface energy is against the bulk semiconductor and the strained contact, whose strain energy is the learned potential's, at the chemical potentials given, which are in the middle of any range that is left free, and against the pure element for any added atoms. That with no reservoir has each cell at the potentials that favour it least, of those that the two crystals allow. A relaxation has settled once its forces are under 0.12 eV/Å and the next step promises under 0.03 eV, or once they are under 0.35 eV/Å and two steps have gained under 0.03 eV.", "check_against_measurements": {"summary": "This method failed its comparison with measurements on such contacts. Against published barriers of 12 compound contacts on Si and Ge, half of them sputtered nitrides and most with one reading, it was 0.30 eV off (root mean square). The difference between two contacts was 0.36 eV off, which is worse than the 0.26 eV of predicting none, and had the right sign in only 7 of 18 pairs that differ by 0.2 eV or more. Three of the nitrides, including the worst miss, had an amorphous layer at the interface, which the calculation lacks, but it fails without them too. SiGe and interface energies are unchecked. So these values are this method's, and aren't known to be a real contact's.", "properties": {}}, "notes": ["every interface is clean and at 0 K; the search lets the outer 3 to 4 Å of each crystal mix, which for a reactive metal can take up most or all of the contact, as that may be only 11 Å thick", "the search is short and can miss the lowest arrangement, and the barriers have no image lowering or band bending", "the k-mesh is shifted to leave out the zone's centre, so states at a band's very edge aren't sampled; a negative barrier means that the Fermi level lies in the band, and its size is rough", "VASP supplied the band edges' small steps from the k-mesh to the true extrema, and the spin–orbit shift"], "caution": "Some of these results are doubtful; see the notes after them.", "electron_barrier_eV": 0.51, "hole_barrier_eV": 0.61, "hse06_band_gap_eV": 1.12, "interface_energy_J_per_m2": 1.17, "interface_energy_with_no_reservoir_J_per_m2": 1.83, "values_are": "means over the cells", "cells_without_a_result": 0, "barrier_standard_error_eV": 0.1, "barrier_standard_error_is": "from the 0.14 eV by which such a contact's cells usually scatter", "chemical_potentials_against_the_elements_eV": {"Si": 0.0, "V": -0.66, "B": -0.99}, "cells": [{"contact_face": "(100)", "contact_strains_percent": [5.9, -2.2], "area_angstrom2": 88.8, "formula": "B40Si99V71", "electron_barrier_eV": 0.52, "hole_barrier_eV": 0.6, "interface_energy_J_per_m2": 1.2, "depth_of_the_deepest_atom_whose_bonding_differs_from_the_bulks_angstrom": 5.4, "k_mesh": [4, 4, 1], "largest_force_eV_per_angstrom": 0.097, "relaxation_settled": true, "thickest_mixed_layer_angstrom": 0.7, "contact_atoms": 111, "contact_atoms_over_3.6_angstrom_from_the_semiconductors": 60, "structure_from_the_learned_potential": {"lattice_angstrom": [[3.846, 7.693, 0.0], [-7.693, 7.693, 0.0], [-3.11, -1.051, 33.996]], "species": ["V", "V", "V", "V", "V", "B", "B", "B", "B", "B", "V", "V", "V", "V", "V", "B", "B", "B", "B", "B", "V", "V", "V", "V", "V", "V", "V", "V", "V", "V", "Si", "Si", "Si", "Si", "Si", "Si", "Si", "Si", "Si", "Si", "Si", "Si", "Si", "Si", "Si", "Si", "Si", "Si", "Si", "Si", "Si", "Si", "Si", "Si", "Si", "Si", "Si", "Si", "Si", "Si", "Si", "Si", "Si", "Si", "Si", "Si", "Si", "Si", "Si", "Si", "Si", "Si", "Si", "Si", "Si", "Si", "Si", "Si", "Si", "Si", "Si", "Si", "Si", "Si", "Si", "Si", "Si", "Si", "Si", "Si", "Si", "Si", "Si", "Si", "Si", "Si", "Si", "Si", "Si", "Si", "Si", "Si", "Si", "Si", "Si", "Si", "Si", "Si", "Si", "Si", "Si", "Si", "Si", "Si", "Si", "Si", "Si", "Si", "Si", "Si", "Si", "V", "Si", "Si", "Si", "Si", "Si", "Si", "Si", "Si", "V", "V", "V", "V", "V", "V", "V", "V", "V", "V", "B", "B", "B", "B", "B", "V", "V", "V", "V", "V", "B", "B", "B", "B", "B", "V", "V", "V", "V", "V", "V", "V", "V", "V", "V", "B", "B", "B", "B", "B", "V", "V", "V", "V", "V", "B", "B", "B", "B", "B", "V", "V", "V", "V", "V", "V", "V", "V", "V", "V", "B", "B", "B", "B", "B", "V", "V", "V", "V", "V", "B", "B", "B", "B", "B", "V", "V", "V", "V", "V"], "cartesian_positions_angstrom": [[0.136, 5.197, -13.133], [0.919, 2.126, -13.136], [-0.645, 8.269, -13.093], [-6.004, 6.743, -13.103], [-1.402, 11.351, -13.078], [-5.581, 11.808, -12.748], [1.324, 7.177, -12.74], [-4.807, 8.733, -12.723], [-4.045, 5.641, -12.71], [0.549, 10.237, -12.705], [-3.488, 12.422, -12.073], [3.423, 7.778, -12.063], [-1.208, 3.147, -12.047], [-2.743, 9.327, -12.032], [-1.983, 6.217, -12.0], [0.876, 3.769, -11.549], [0.092, 6.816, -11.522], [-5.265, 5.319, -11.491], [-6.024, 8.392, -11.509], [-0.681, 9.901, -11.461], [2.017, 5.734, -11.192], [-3.353, 4.141, -11.145], [-4.884, 10.391, -11.161], [-4.112, 7.303, -11.15], [1.242, 8.753, -11.142], [0.229, 1.926, -10.396], [-0.554, 4.958, -10.329], [-1.343, 8.006, -10.232], [-2.816, 14.307, -10.261], [-2.06, 11.226, -10.159], [-4.166, 12.318, -9.676], [-3.318, 9.227, -9.538], [2.821, 7.669, -9.508], [-4.62, 5.498, -9.505], [-1.76, 2.875, -9.484], [-0.141, 9.944, -9.403], [0.614, 6.886, -9.444], [1.349, 3.847, -9.384], [-5.539, 8.65, -9.352], [-2.434, 6.025, -9.204], [-2.548, 12.759, -7.998], [-1.683, 10.534, -7.613], [-1.936, 8.095, -7.6], [-1.844, 4.188, -7.55], [-5.869, 7.353, -7.41], [1.871, 6.957, -7.294], [1.944, 4.513, -7.209], [3.78, 7.682, -6.092], [-0.017, 3.89, -6.095], [-0.066, 7.676, -6.128], [0.042, 11.522, -6.207], [-3.836, 7.668, -6.191], [-3.772, 11.569, -6.149], [0.0, 1.923, -4.76], [0.0, 5.77, -4.76], [0.0, 9.616, -4.76], [-3.846, 5.77, -4.76], [-3.846, 9.616, -4.76], [-3.846, 13.462, -4.76], [-1.923, 13.462, -3.4], [-5.77, 9.616, -3.4], [1.923, 5.77, -3.4], [1.923, 9.616, -3.4], [-1.923, 5.77, -3.4], [-1.923, 9.616, -3.4], [-5.77, 7.693, -2.04], [-5.77, 11.539, -2.04], [1.923, 7.693, -2.04], [-1.923, 3.846, -2.04], [-1.923, 7.693, -2.04], [-1.923, 11.539, -2.04], [0.0, 11.539, -0.68], [-3.846, 7.693, -0.68], [-3.846, 11.539, -0.68], [3.846, 7.693, -0.68], [0.0, 3.846, -0.68], [0.0, 7.693, -0.68], [-3.846, 5.77, 0.68], [-3.846, 9.616, 0.68], [-3.846, 13.462, 0.68], [0.0, 1.923, 0.68], [0.0, 5.77, 0.68], [0.0, 9.616, 0.68], [1.923, 9.616, 2.04], [-1.923, 5.77, 2.04], [-1.923, 9.616, 2.04], [-1.923, 13.462, 2.04], [-5.77, 9.616, 2.04], [1.923, 5.77, 2.04], [-1.923, 3.846, 3.4], [-1.923, 7.693, 3.4], [-1.923, 11.539, 3.4], [-5.77, 7.693, 3.4], [-5.77, 11.539, 3.4], [1.923, 7.693, 3.4], [3.846, 7.693, 4.76], [0.0, 3.846, 4.76], [0.0, 7.693, 4.76], [0.0, 11.539, 4.76], [-3.846, 7.693, 4.76], [-3.846, 11.539, 4.76], [0.065, 1.911, 6.137], [-0.085, 5.764, 6.112], [0.023, 9.643, 6.18], [-3.898, 5.731, 6.15], [-3.788, 9.61, 6.044], [-3.854, 13.498, 6.144], [1.852, 5.79, 7.41], [-5.647, 9.528, 7.441], [-1.824, 2.03, 7.51], [-1.991, 5.836, 7.518], [-1.973, 9.615, 7.528], [-1.969, 13.359, 7.593], [-5.345, 11.542, 8.624], [-4.908, 7.636, 8.685], [1.593, 7.732, 8.708], [-2.764, 11.383, 8.924], [-1.92, 3.957, 8.955], [-2.466, 7.719, 8.94], [-0.286, 11.295, 9.837], [-0.234, 8.859, 9.947], [-5.504, 5.537, 10.297], [1.014, 3.563, 10.636], [0.223, 6.564, 10.711], [-5.985, 8.108, 10.732], [2.469, 7.346, 10.84], [-3.112, 5.833, 10.854], [-4.42, 12.033, 10.865], [-3.725, 8.958, 10.886], [-2.296, 2.574, 10.996], [-0.977, 4.644, 11.478], [-1.72, 7.77, 11.506], [-2.375, 10.954, 11.52], [-0.153, 1.644, 11.681], [-3.322, 13.99, 11.82], [1.618, 5.425, 12.432], [-5.302, 10.057, 12.445], [-3.824, 3.915, 12.457], [0.79, 8.47, 12.461], [-4.54, 7.001, 12.51], [-1.826, 12.752, 12.763], [-0.335, 6.51, 12.781], [-1.089, 9.62, 12.798], [0.453, 3.482, 12.818], [-6.456, 8.119, 12.887], [-2.396, 5.928, 13.344], [-3.142, 9.049, 13.356], [-1.628, 2.881, 13.374], [-3.903, 12.086, 13.388], [2.972, 7.536, 13.399], [0.896, 6.87, 14.017], [1.689, 3.824, 14.026], [0.136, 9.963, 14.02], [-4.472, 5.367, 14.041], [-5.219, 8.461, 14.067], [-0.284, 4.908, 14.406], [-1.065, 7.976, 14.403], [-1.817, 11.066, 14.416], [0.5, 1.857, 14.454], [-6.418, 6.461, 14.464], [2.421, 5.687, 15.234], [1.641, 8.76, 15.231], [-2.971, 4.143, 15.227], [-3.73, 7.227, 15.24], [-4.496, 10.311, 15.241], [-1.801, 6.114, 15.583], [-2.566, 9.197, 15.592], [-3.33, 12.281, 15.602], [3.59, 7.666, 15.609], [-1.032, 3.044, 15.594], [0.295, 6.719, 16.231], [-0.474, 9.793, 16.233], [-5.086, 5.18, 16.249], [-5.853, 8.268, 16.26], [1.068, 3.654, 16.242], [2.384, 7.329, 16.87], [-2.233, 2.712, 16.863], [-2.997, 5.787, 16.864], [-3.762, 8.869, 16.874], [-4.534, 11.948, 16.873], [-1.052, 4.687, 17.233], [-1.82, 7.761, 17.234], [-2.589, 10.84, 17.243], [-3.361, 13.919, 17.25], [-0.284, 1.612, 17.244], [1.64, 5.456, 18.07], [0.865, 8.531, 18.066], [-3.751, 3.916, 18.07], [-4.515, 6.995, 18.079], [-5.28, 10.073, 18.078], [-0.306, 6.562, 18.435], [-1.078, 9.634, 18.441], [-1.846, 12.713, 18.453], [-6.458, 8.099, 18.452], [0.467, 3.485, 18.439], [2.992, 7.492, 19.07], [-1.628, 2.881, 19.057], [-2.401, 5.956, 19.063], [-3.167, 9.027, 19.08], [-3.932, 12.103, 19.079], [0.897, 6.895, 19.709], [0.123, 9.965, 19.71], [-4.497, 5.349, 19.728], [-5.259, 8.429, 19.728], [1.67, 3.819, 19.712], [-0.272, 4.923, 20.063], [-1.048, 7.991, 20.075], [-1.816, 11.064, 20.083], [-6.427, 6.457, 20.086], [0.501, 1.847, 20.074]]}, "structure_relaxed_in_r2scan": {"lattice_angstrom": [[3.846, 7.693, 0.0], [-7.693, 7.693, 0.0], [-3.112, -1.06, 33.991]], "species": ["V", "V", "V", "V", "V", "B", "B", "B", "B", "B", "V", "V", "V", "V", "V", "B", "B", "B", "B", "B", "V", "V", "V", "V", "V", "V", "V", "V", "V", "V", "Si", "Si", "Si", "Si", "Si", "Si", "Si", "Si", "Si", "Si", "Si", "Si", "Si", "Si", "Si", "Si", "Si", "Si", "Si", "Si", "Si", "Si", "Si", "Si", "Si", "Si", "Si", "Si", "Si", "Si", "Si", "Si", "Si", "Si", "Si", "Si", "Si", "Si", "Si", "Si", "Si", "Si", "Si", "Si", "Si", "Si", "Si", "Si", "Si", "Si", "Si", "Si", "Si", "Si", "Si", "Si", "Si", "Si", "Si", "Si", "Si", "Si", "Si", "Si", "Si", "Si", "Si", "Si", "Si", "Si", "Si", "Si", "Si", "Si", "Si", "Si", "Si", "Si", "Si", "Si", "Si", "Si", "Si", "Si", "Si", "Si", "Si", "Si", "Si", "Si", "Si", "V", "Si", "Si", "Si", "Si", "Si", "Si", "Si", "Si", "V", "V", "V", "V", "V", "V", "V", "V", "V", "V", "B", "B", "B", "B", "B", "V", "V", "V", "V", "V", "B", "B", "B", "B", "B", "V", "V", "V", "V", "V", "V", "V", "V", "V", "V", "B", "B", "B", "B", "B", "V", "V", "V", "V", "V", "B", "B", "B", "B", "B", "V", "V", "V", "V", "V", "V", "V", "V", "V", "V", "B", "B", "B", "B", "B", "V", "V", "V", "V", "V", "B", "B", "B", "B", "B", "V", "V", "V", "V", "V"], "cartesian_positions_angstrom": [[0.14, 5.204, -13.154], [0.924, 2.141, -13.164], [-0.641, 8.277, -13.11], [-5.993, 6.762, -13.14], [-1.393, 11.362, -13.097], [-5.584, 11.819, -12.759], [1.327, 7.187, -12.75], [-4.814, 8.752, -12.749], [-4.033, 5.652, -12.733], [0.556, 10.245, -12.714], [-3.492, 12.44, -12.078], [3.427, 7.794, -12.088], [-1.203, 3.156, -12.048], [-2.744, 9.348, -12.058], [-1.974, 6.225, -12.021], [0.883, 3.785, -11.561], [0.097, 6.826, -11.534], [-5.243, 5.332, -11.516], [-6.01, 8.413, -11.524], [-0.669, 9.92, -11.463], [2.029, 5.751, -11.204], [-3.328, 4.162, -11.159], [-4.873, 10.404, -11.187], [-4.093, 7.319, -11.19], [1.256, 8.76, -11.158], [0.235, 1.936, -10.416], [-0.557, 4.959, -10.352], [-1.351, 8.03, -10.252], [-2.83, 14.314, -10.336], [-2.069, 11.236, -10.186], [-4.153, 12.333, -9.666], [-3.314, 9.234, -9.545], [2.82, 7.674, -9.526], [-4.626, 5.532, -9.531], [-1.75, 2.85, -9.452], [-0.151, 9.95, -9.401], [0.62, 6.893, -9.446], [1.361, 3.879, -9.384], [-5.539, 8.626, -9.37], [-2.437, 6.06, -9.232], [-2.523, 12.797, -8.009], [-1.718, 10.541, -7.608], [-1.92, 8.073, -7.612], [-1.864, 4.199, -7.55], [-5.854, 7.375, -7.391], [1.878, 6.953, -7.271], [1.92, 4.515, -7.181], [3.792, 7.685, -6.087], [-0.042, 3.882, -6.085], [-0.07, 7.668, -6.129], [0.009, 11.533, -6.198], [-3.823, 7.673, -6.176], [-3.764, 11.556, -6.149], [0.0, 1.923, -4.76], [0.0, 5.77, -4.76], [0.0, 9.616, -4.76], [-3.846, 5.77, -4.76], [-3.846, 9.616, -4.76], [-3.846, 13.462, -4.76], [-1.923, 13.462, -3.4], [-5.77, 9.616, -3.4], [1.923, 5.77, -3.4], [1.923, 9.616, -3.4], [-1.923, 5.77, -3.4], [-1.923, 9.616, -3.4], [-5.77, 7.693, -2.04], [-5.77, 11.539, -2.04], [1.923, 7.693, -2.04], [-1.923, 3.846, -2.04], [-1.923, 7.693, -2.04], [-1.923, 11.539, -2.04], [0.0, 11.539, -0.68], [-3.846, 7.693, -0.68], [-3.846, 11.539, -0.68], [3.846, 7.693, -0.68], [0.0, 3.846, -0.68], [0.0, 7.693, -0.68], [-3.846, 5.77, 0.68], [-3.846, 9.616, 0.68], [-3.846, 13.462, 0.68], [0.0, 1.923, 0.68], [0.0, 5.77, 0.68], [0.0, 9.616, 0.68], [1.923, 9.616, 2.04], [-1.923, 5.77, 2.04], [-1.923, 9.616, 2.04], [-1.923, 13.462, 2.04], [-5.77, 9.616, 2.04], [1.923, 5.77, 2.04], [-1.923, 3.846, 3.4], [-1.923, 7.693, 3.4], [-1.923, 11.539, 3.4], [-5.77, 7.693, 3.4], [-5.77, 11.539, 3.4], [1.923, 7.693, 3.4], [3.846, 7.693, 4.76], [0.0, 3.846, 4.76], [0.0, 7.693, 4.76], [0.0, 11.539, 4.76], [-3.846, 7.693, 4.76], [-3.846, 11.539, 4.76], [0.045, 1.91, 6.132], [-0.082, 5.766, 6.106], [0.017, 9.643, 6.185], [-3.905, 5.727, 6.152], [-3.793, 9.606, 6.046], [-3.869, 13.493, 6.134], [1.849, 5.8, 7.41], [-5.667, 9.511, 7.417], [-1.837, 2.048, 7.517], [-1.988, 5.838, 7.506], [-1.982, 9.592, 7.536], [-1.995, 13.342, 7.581], [-5.33, 11.533, 8.606], [-4.955, 7.588, 8.642], [1.573, 7.755, 8.712], [-2.806, 11.372, 8.925], [-1.915, 3.988, 8.959], [-2.523, 7.691, 8.938], [-0.277, 11.282, 9.844], [-0.293, 8.879, 9.961], [-5.48, 5.511, 10.339], [1.028, 3.578, 10.647], [0.226, 6.592, 10.723], [-5.908, 8.129, 10.72], [2.477, 7.309, 10.827], [-3.086, 5.842, 10.846], [-4.412, 12.065, 10.854], [-3.688, 8.976, 10.91], [-2.292, 2.615, 10.999], [-0.967, 4.664, 11.474], [-1.719, 7.772, 11.543], [-2.385, 10.954, 11.535], [-0.153, 1.641, 11.655], [-3.282, 14.01, 11.801], [1.635, 5.436, 12.443], [-5.281, 10.082, 12.443], [-3.784, 3.941, 12.459], [0.824, 8.477, 12.476], [-4.519, 7.02, 12.528], [-1.808, 12.75, 12.768], [-0.321, 6.518, 12.801], [-1.075, 9.636, 12.793], [0.461, 3.475, 12.81], [-6.446, 8.139, 12.884], [-2.391, 5.954, 13.344], [-3.124, 9.069, 13.386], [-1.614, 2.88, 13.38], [-3.905, 12.108, 13.389], [2.987, 7.538, 13.395], [0.91, 6.875, 14.022], [1.691, 3.828, 14.024], [0.14, 9.971, 14.014], [-4.468, 5.375, 14.047], [-5.216, 8.478, 14.062], [-0.28, 4.911, 14.411], [-1.051, 7.988, 14.421], [-1.806, 11.072, 14.43], [0.507, 1.87, 14.465], [-6.411, 6.468, 14.472], [2.426, 5.688, 15.241], [1.644, 8.763, 15.237], [-2.967, 4.14, 15.229], [-3.727, 7.236, 15.248], [-4.495, 10.318, 15.247], [-1.8, 6.119, 15.585], [-2.566, 9.206, 15.603], [-3.33, 12.284, 15.607], [3.591, 7.671, 15.612], [-1.032, 3.048, 15.598], [0.299, 6.719, 16.226], [-0.469, 9.804, 16.228], [-5.079, 5.191, 16.243], [-5.847, 8.275, 16.25], [1.073, 3.655, 16.237], [2.393, 7.33, 16.862], [-2.223, 2.714, 16.857], [-2.987, 5.789, 16.856], [-3.755, 8.872, 16.868], [-4.527, 11.948, 16.865], [-1.048, 4.693, 17.23], [-1.817, 7.763, 17.23], [-2.587, 10.842, 17.246], [-3.356, 13.924, 17.246], [-0.282, 1.616, 17.244], [1.644, 5.46, 18.055], [0.869, 8.533, 18.048], [-3.744, 3.918, 18.05], [-4.507, 6.997, 18.065], [-5.275, 10.081, 18.07], [-0.3, 6.561, 18.426], [-1.071, 9.632, 18.434], [-1.834, 12.711, 18.442], [-6.449, 8.1, 18.442], [0.474, 3.486, 18.434], [2.996, 7.502, 19.052], [-1.623, 2.884, 19.047], [-2.395, 5.955, 19.054], [-3.161, 9.031, 19.071], [-3.924, 12.11, 19.065], [0.897, 6.899, 19.684], [0.121, 9.967, 19.695], [-4.497, 5.348, 19.711], [-5.262, 8.435, 19.71], [1.669, 3.824, 19.696], [-0.268, 4.927, 20.038], [-1.048, 7.988, 20.053], [-1.812, 11.062, 20.063], [-6.42, 6.457, 20.064], [0.506, 1.855, 20.054]]}}, {"contact_face": "(100)", "contact_strains_percent": [6.7, 1.2], "area_angstrom2": 74.0, "formula": "B32Si88V57", "electron_barrier_eV": 0.5, "hole_barrier_eV": 0.62, "interface_energy_J_per_m2": 1.15, "depth_of_the_deepest_atom_whose_bonding_differs_from_the_bulks_angstrom": 4.2, "k_mesh": [4, 4, 1], "largest_force_eV_per_angstrom": 0.051, "relaxation_settled": true, "thickest_mixed_layer_angstrom": 1.5, "contact_atoms": 89, "contact_atoms_over_3.6_angstrom_from_the_semiconductors": 48, "structure_from_the_learned_potential": {"lattice_angstrom": [[3.846, 7.693, 0.0], [-7.693, 3.846, 0.0], [1.699, -1.244, 35.476]], "species": ["V", "V", "V", "V", "B", "B", "B", "B", "V", "V", "V", "V", "B", "B", "B", "B", "V", "V", "V", "V", "V", "V", "V", "V", "Si", "Si", "Si", "Si", "Si", "Si", "Si", "Si", "Si", "Si", "Si", "Si", "Si", "Si", "Si", "Si", "Si", "Si", "Si", "Si", "Si", "Si", "Si", "Si", "Si", "Si", "Si", "Si", "Si", "Si", "Si", "Si", "Si", "Si", "Si", "Si", "Si", "Si", "Si", "Si", "Si", "Si", "Si", "Si", "Si", "Si", "Si", "Si", "Si", "Si", "Si", "Si", "Si", "Si", "Si", "Si", "Si", "Si", "Si", "Si", "Si", "Si", "Si", "Si", "Si", "Si", "Si", "Si", "Si", "Si", "Si", "Si", "Si", "Si", "Si", "Si", "Si", "Si", "Si", "Si", "V", "Si", "Si", "Si", "Si", "Si", "Si", "Si", "Si", "V", "V", "V", "V", "V", "V", "V", "V", "B", "B", "B", "B", "V", "V", "V", "V", "B", "B", "B", "B", "V", "V", "V", "V", "V", "V", "V", "V", "B", "B", "B", "B", "V", "V", "V", "V", "B", "B", "B", "B", "V", "V", "V", "V", "V", "V", "V", "V", "B", "B", "B", "B", "V", "V", "V", "V", "B", "B", "B", "B", "V", "V", "V", "V"], "cartesian_positions_angstrom": [[-3.118, 10.942, -14.497], [-4.08, 4.212, -14.501], [-1.195, 5.181, -14.502], [1.695, 6.131, -14.488], [-6.068, 5.39, -14.103], [2.581, 8.268, -14.095], [-3.195, 6.35, -14.094], [-0.296, 7.313, -14.081], [0.862, 3.813, -13.418], [-2.013, 2.837, -13.409], [-3.942, 8.614, -13.402], [-1.05, 9.564, -13.399], [-5.646, 4.093, -12.894], [-2.763, 5.06, -12.892], [3.024, 6.977, -12.878], [0.12, 6.029, -12.865], [0.077, 1.394, -12.533], [-1.857, 7.138, -12.519], [-4.75, 6.191, -12.498], [1.063, 8.088, -12.478], [-0.951, 4.412, -11.734], [-3.847, 3.45, -11.678], [-2.836, 10.172, -11.654], [1.889, 5.438, -11.582], [-0.744, 8.8, -10.981], [-3.754, 7.902, -10.985], [1.066, 3.17, -10.929], [-1.785, 2.167, -10.91], [-5.862, 4.73, -10.849], [2.889, 7.551, -10.842], [-2.992, 5.585, -10.791], [-0.133, 6.495, -10.637], [-5.127, 2.876, -9.508], [-3.159, 9.136, -9.091], [2.217, 5.757, -8.944], [-1.69, 5.739, -8.865], [-6.543, 5.893, -8.683], [-1.253, 1.899, -8.633], [-2.029, 7.668, -7.567], [1.942, 7.638, -7.522], [-1.84, 3.85, -7.472], [1.862, 3.925, -7.464], [-5.73, 3.984, -7.484], [-0.034, 7.721, -6.201], [-3.805, 3.875, -6.14], [-3.889, 7.656, -6.122], [-7.689, 3.802, -6.132], [0.003, 3.875, -6.062], [0.0, 9.616, -4.76], [-3.846, 5.77, -4.76], [-3.846, 9.616, -4.76], [0.0, 1.923, -4.76], [0.0, 5.77, -4.76], [1.923, 5.77, -3.4], [-1.923, 1.923, -3.4], [-1.923, 5.77, -3.4], [-1.923, 9.616, -3.4], [-5.77, 5.77, -3.4], [1.923, 7.693, -2.04], [-1.923, 3.846, -2.04], [-1.923, 7.693, -2.04], [-5.77, 3.846, -2.04], [-5.77, 7.693, -2.04], [-3.846, 7.693, -0.68], [-7.693, 3.846, -0.68], [0.0, 3.846, -0.68], [0.0, 7.693, -0.68], [-3.846, 3.846, -0.68], [-3.846, 9.616, 0.68], [0.0, 1.923, 0.68], [0.0, 5.77, 0.68], [0.0, 9.616, 0.68], [-3.846, 5.77, 0.68], [-1.923, 5.77, 2.04], [-1.923, 9.616, 2.04], [-5.77, 5.77, 2.04], [1.923, 5.77, 2.04], [-1.923, 1.923, 2.04], [-1.923, 7.693, 3.4], [-5.77, 3.846, 3.4], [-5.77, 7.693, 3.4], [1.923, 7.693, 3.4], [-1.923, 3.846, 3.4], [0.0, 3.846, 4.76], [0.0, 7.693, 4.76], [-3.846, 3.846, 4.76], [-3.846, 7.693, 4.76], [-3.846, 11.539, 4.76], [0.039, 5.788, 6.149], [0.041, 9.6, 6.151], [-3.886, 5.728, 6.115], [-3.898, 9.632, 6.077], [-0.02, 1.944, 6.151], [-1.974, 9.654, 7.383], [-1.931, 5.798, 7.423], [1.968, 5.807, 7.545], [-5.801, 5.706, 7.56], [-1.907, 1.884, 7.613], [-2.683, 7.69, 8.599], [-5.128, 7.672, 8.727], [-2.024, 3.933, 8.823], [2.442, 7.665, 9.004], [-6.631, 3.853, 8.955], [-4.266, 4.269, 9.532], [-1.422, 9.576, 9.728], [0.458, 8.175, 10.754], [-0.201, 1.468, 10.861], [-5.029, 6.309, 10.909], [-2.084, 7.31, 10.903], [-0.985, 3.774, 10.96], [1.897, 4.784, 10.973], [-3.258, 9.56, 11.126], [-3.759, 2.825, 11.265], [-5.946, 4.077, 11.688], [2.531, 7.13, 11.698], [-3.045, 5.151, 11.773], [-0.176, 6.001, 11.862], [0.85, 3.011, 12.572], [-1.177, 8.854, 12.617], [-2.025, 2.006, 12.612], [-3.99, 7.771, 12.649], [-0.072, 0.923, 12.948], [0.808, 7.692, 12.971], [-4.896, 5.705, 12.978], [-2.006, 6.723, 13.011], [-1.27, 4.47, 13.496], [1.598, 5.444, 13.515], [-3.223, 10.265, 13.532], [-4.166, 3.536, 13.563], [-0.504, 2.22, 14.18], [0.425, 8.964, 14.194], [-5.341, 7.014, 14.198], [-2.453, 7.999, 14.217], [-6.223, 4.881, 14.59], [2.432, 7.776, 14.587], [-3.342, 5.852, 14.611], [-0.458, 6.828, 14.612], [0.504, 3.941, 15.348], [-2.376, 2.976, 15.347], [-4.312, 8.752, 15.353], [-1.424, 9.719, 15.365], [-3.409, 10.86, 15.751], [1.399, 6.053, 15.742], [-4.367, 4.13, 15.761], [-1.48, 5.087, 15.742], [-0.312, 1.578, 16.382], [0.653, 8.313, 16.388], [-5.122, 6.387, 16.389], [-2.238, 7.351, 16.396], [-1.061, 3.83, 16.999], [-3.944, 2.868, 17.006], [1.818, 4.792, 17.001], [-2.99, 9.6, 17.006], [-5.941, 4.032, 17.41], [2.713, 6.917, 17.408], [-3.051, 4.993, 17.411], [-0.169, 5.954, 17.41], [0.793, 3.066, 18.173], [-2.091, 2.104, 18.174], [-4.016, 7.877, 18.177], [-1.129, 8.835, 18.178], [-0.105, 0.945, 18.578], [0.861, 7.676, 18.583], [-4.908, 5.754, 18.579], [-2.023, 6.714, 18.583], [-1.274, 4.465, 19.193], [-4.158, 3.503, 19.193], [1.613, 5.426, 19.196], [-3.199, 10.233, 19.195], [-0.521, 2.205, 19.835], [0.442, 8.934, 19.84], [-5.331, 7.015, 19.834], [-2.444, 7.974, 19.839], [-6.23, 4.903, 20.225], [2.428, 7.785, 20.237], [-3.346, 5.869, 20.233], [-0.457, 6.823, 20.237]]}, "structure_relaxed_in_r2scan": {"lattice_angstrom": [[3.846, 7.693, 0.0], [-7.693, 3.846, 0.0], [1.672, -1.225, 35.496]], "species": ["V", "V", "V", "V", "B", "B", "B", "B", "V", "V", "V", "V", "B", "B", "B", "B", "V", "V", "V", "V", "V", "V", "V", "V", "Si", "Si", "Si", "Si", "Si", "Si", "Si", "Si", "Si", "Si", "Si", "Si", "Si", "Si", "Si", "Si", "Si", "Si", "Si", "Si", "Si", "Si", "Si", "Si", "Si", "Si", "Si", "Si", "Si", "Si", "Si", "Si", "Si", "Si", "Si", "Si", "Si", "Si", "Si", "Si", "Si", "Si", "Si", "Si", "Si", "Si", "Si", "Si", "Si", "Si", "Si", "Si", "Si", "Si", "Si", "Si", "Si", "Si", "Si", "Si", "Si", "Si", "Si", "Si", "Si", "Si", "Si", "Si", "Si", "Si", "Si", "Si", "Si", "Si", "Si", "Si", "Si", "Si", "Si", "Si", "V", "Si", "Si", "Si", "Si", "Si", "Si", "Si", "Si", "V", "V", "V", "V", "V", "V", "V", "V", "B", "B", "B", "B", "V", "V", "V", "V", "B", "B", "B", "B", "V", "V", "V", "V", "V", "V", "V", "V", "B", "B", "B", "B", "V", "V", "V", "V", "B", "B", "B", "B", "V", "V", "V", "V", "V", "V", "V", "V", "B", "B", "B", "B", "V", "V", "V", "V", "B", "B", "B", "B", "V", "V", "V", "V"], "cartesian_positions_angstrom": [[-3.08, 10.94, -14.529], [-4.053, 4.206, -14.532], [-1.163, 5.178, -14.526], [1.729, 6.118, -14.514], [-6.036, 5.379, -14.126], [2.614, 8.262, -14.117], [-3.162, 6.337, -14.118], [-0.26, 7.296, -14.104], [0.886, 3.809, -13.461], [-1.985, 2.833, -13.437], [-3.914, 8.612, -13.424], [-1.021, 9.56, -13.423], [-5.615, 4.097, -12.913], [-2.747, 5.061, -12.913], [3.056, 6.984, -12.903], [0.154, 6.035, -12.876], [0.113, 1.392, -12.56], [-1.822, 7.136, -12.548], [-4.722, 6.19, -12.521], [1.088, 8.095, -12.512], [-0.917, 4.384, -11.784], [-3.814, 3.437, -11.709], [-2.799, 10.182, -11.695], [1.915, 5.439, -11.573], [-0.711, 8.772, -10.97], [-3.704, 7.878, -11.001], [1.1, 3.154, -10.968], [-1.764, 2.146, -10.914], [-5.812, 4.731, -10.842], [2.923, 7.558, -10.894], [-2.951, 5.552, -10.801], [-0.121, 6.444, -10.631], [-5.124, 2.836, -9.494], [-3.225, 9.156, -9.125], [2.159, 5.777, -8.942], [-1.703, 5.77, -8.844], [-6.518, 5.855, -8.662], [-1.236, 1.916, -8.633], [-2.049, 7.707, -7.556], [1.92, 7.658, -7.517], [-1.854, 3.868, -7.469], [1.85, 3.931, -7.471], [-5.742, 3.952, -7.452], [-0.052, 7.73, -6.192], [-3.808, 3.867, -6.128], [-3.909, 7.666, -6.117], [-7.713, 3.798, -6.122], [-0.004, 3.871, -6.062], [0.0, 9.616, -4.76], [-3.846, 5.77, -4.76], [-3.846, 9.616, -4.76], [0.0, 1.923, -4.76], [0.0, 5.77, -4.76], [1.923, 5.77, -3.4], [-1.923, 1.923, -3.4], [-1.923, 5.77, -3.4], [-1.923, 9.616, -3.4], [-5.77, 5.77, -3.4], [1.923, 7.693, -2.04], [-1.923, 3.846, -2.04], [-1.923, 7.693, -2.04], [-5.77, 3.846, -2.04], [-5.77, 7.693, -2.04], [-3.846, 7.693, -0.68], [-7.693, 3.846, -0.68], [0.0, 3.846, -0.68], [0.0, 7.693, -0.68], [-3.846, 3.846, -0.68], [-3.846, 9.616, 0.68], [0.0, 1.923, 0.68], [0.0, 5.77, 0.68], [0.0, 9.616, 0.68], [-3.846, 5.77, 0.68], [-1.923, 5.77, 2.04], [-1.923, 9.616, 2.04], [-5.77, 5.77, 2.04], [1.923, 5.77, 2.04], [-1.923, 1.923, 2.04], [-1.923, 7.693, 3.4], [-5.77, 3.846, 3.4], [-5.77, 7.693, 3.4], [1.923, 7.693, 3.4], [-1.923, 3.846, 3.4], [0.0, 3.846, 4.76], [0.0, 7.693, 4.76], [-3.846, 3.846, 4.76], [-3.846, 7.693, 4.76], [-3.846, 11.539, 4.76], [0.031, 5.786, 6.137], [0.041, 9.6, 6.161], [-3.882, 5.728, 6.105], [-3.916, 9.632, 6.068], [-0.005, 1.937, 6.149], [-2.0, 9.678, 7.381], [-1.934, 5.794, 7.417], [1.945, 5.806, 7.534], [-5.774, 5.691, 7.561], [-1.894, 1.864, 7.601], [-2.689, 7.682, 8.59], [-5.119, 7.672, 8.708], [-2.011, 3.914, 8.81], [2.425, 7.635, 9.01], [-6.666, 3.868, 9.013], [-4.27, 4.315, 9.521], [-1.376, 9.587, 9.703], [0.498, 8.197, 10.804], [-0.211, 1.476, 10.915], [-5.017, 6.333, 10.934], [-2.11, 7.311, 10.91], [-0.988, 3.786, 10.951], [1.891, 4.772, 10.987], [-3.227, 9.568, 11.11], [-3.736, 2.846, 11.25], [-5.926, 4.105, 11.685], [2.539, 7.114, 11.695], [-3.042, 5.152, 11.825], [-0.188, 6.009, 11.893], [0.852, 3.035, 12.603], [-1.177, 8.872, 12.638], [-2.027, 2.049, 12.638], [-3.992, 7.81, 12.658], [-0.074, 0.942, 12.959], [0.822, 7.714, 12.971], [-4.891, 5.726, 12.994], [-2.014, 6.749, 13.033], [-1.258, 4.494, 13.514], [1.601, 5.46, 13.542], [-3.222, 10.271, 13.543], [-4.159, 3.546, 13.581], [-0.498, 2.228, 14.2], [0.428, 8.964, 14.207], [-5.328, 7.022, 14.214], [-2.45, 8.011, 14.238], [-6.215, 4.889, 14.607], [2.432, 7.784, 14.604], [-3.334, 5.865, 14.632], [-0.455, 6.848, 14.626], [0.515, 3.946, 15.36], [-2.371, 2.991, 15.36], [-4.308, 8.761, 15.371], [-1.421, 9.731, 15.374], [-3.405, 10.866, 15.753], [1.408, 6.058, 15.753], [-4.36, 4.135, 15.77], [-1.47, 5.094, 15.752], [-0.308, 1.587, 16.386], [0.657, 8.324, 16.398], [-5.119, 6.395, 16.394], [-2.232, 7.362, 16.409], [-1.056, 3.843, 17.008], [-3.939, 2.88, 17.015], [1.821, 4.803, 17.011], [-2.986, 9.615, 17.014], [-5.936, 4.04, 17.405], [2.721, 6.924, 17.41], [-3.044, 5.0, 17.41], [-0.164, 5.967, 17.416], [0.797, 3.082, 18.18], [-2.083, 2.112, 18.179], [-4.009, 7.884, 18.187], [-1.124, 8.846, 18.185], [-0.101, 0.958, 18.58], [0.865, 7.688, 18.585], [-4.906, 5.767, 18.58], [-2.019, 6.726, 18.589], [-1.271, 4.478, 19.196], [-4.153, 3.514, 19.196], [1.618, 5.437, 19.199], [-3.196, 10.242, 19.2], [-0.516, 2.211, 19.838], [0.451, 8.936, 19.844], [-5.326, 7.023, 19.833], [-2.436, 7.976, 19.848], [-6.224, 4.917, 20.217], [2.433, 7.797, 20.234], [-3.345, 5.88, 20.23], [-0.453, 6.83, 20.234]]}}], "notes_on_the_results": {"notes": ["in 1 of its 2 cells the two crystals have mixed, so the interface isn't abrupt: the barrier there is that of the mixed layer found, and not of the contact's own crystal and face, and the interface energy includes the heat of that reaction, as far as this thin cell and short search let it go", "the search could add or remove atoms at the chemical potentials given, as if from a reservoir, and the interface energy includes what that gained; had the two crystals been their only source, with pure elements left over, the same cells would give 1.83 J/m², or less if those elements reacted in turn"]}, "run_times": ["structure search with the learned potential PET-MAD, 7 runs (155 to 246 atoms): 800 to 1,746 s each on 16 vCPUs (AMD EPYC, Intel Xeon).", "r²SCAN relaxation in our DFT code, 2 runs (177 to 210 atoms): 160 to 171 s each on 16 vCPUs (AMD EPYC, Intel Xeon).", "r²SCAN single point in our DFT code (210 atoms): 1,395 s on 16 vCPUs (AMD EPYC).", "r²SCAN single point in our DFT code (177 atoms): 219 s on 16 vCPUs (AMD EPYC)."]}